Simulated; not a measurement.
{"formula": "Sr2CrO4", "space_group": "I4/mmm", "property": "electronic permittivity and Born charges", "method": {"name": "HSE06 perturbation theory, with the ions held, on the structure from r²SCAN+U (U = 1 eV on Cr), in its magnetic order and averaged over that order's domains", "program": "dft", "known_error": "In our tests of HSE06 on 15 magnetic insulators, beside four in which it gave no value or didn't finish, the electronic permittivity was typically 6% from the measured one, and no crystal's mean error was much over 10%, except in two compounds of Eu, whose values were 20 and 51% too high."}, "notes": ["The indices and the reflectance, at normal incidence, hold well below the gap and above the vibrations, and the polarisability is by Clausius and Mossotti's relation. A single permittivity is a mean over directions, and the single index and the reflectance follow from the mean electronic permittivity. The principal indices are listed lowest first, and the birefringence is their spread.", "Tensors have x along a and y in the plane of a and b, and a Born tensor is that of the atom at its site's listed position, with a row for each direction of the field. An element's sites are numbered in the structure's order.", "The structure's stability wasn't tested in HSE06.", "The remaining notes are on the crystal's structure and ground state.", "A real form can lie above another if it is made at high pressure or temperature. DFT can also misrank two forms, as r²SCAN puts rutile above anatase, and hcp Co above bcc.", "r²SCAN+U can choose the wrong magnetic order, or give one to a crystal that really has none."], "caution": "Some of these results are doubtful; see the notes after them.", "structure": {"cell": {"a": 3.838, "c": 12.405}, "sites": [["Sr", "4e", 0, 0, 0.3574], ["Cr", "2a", 0, 0, 0], ["O", "4c", 0, 0.5, 0], ["O", "4e", 0, 0, 0.1553]], "relaxed_in": "r²SCAN+U (U = 1 eV on Cr)", "starting_structure": "a calculated one from the Materials Project"}, "values": {"electronic_permittivity": 4.73, "refractive_index": 2.17, "principal_refractive_indices": [2.153, 2.185, 2.185], "birefringence": 0.032, "reflectance_below_the_gap": 0.137, "electronic_polarisability_Å3_per_formula_unit": 12.1, "electronic_permittivity_tensor": [[4.77, 0, 0], [0, 4.77, 0], [0, 0, 4.64]], "born_charges_e": [{"site": "Sr", "mean": 2.5, "tensor": [[2.41, 0, 0], [0, 2.41, 0], [0, 0, 2.69]]}, {"site": "Cr", "mean": 5.85, "tensor": [[6.35, 0, 0], [0, 6.35, 0], [0, 0, 4.83]]}, {"site": "O1", "mean": -2.8, "tensor": [[-1.71, 0, 0], [0, -5.39, 0], [0, 0, -1.32]]}, {"site": "O2", "mean": -2.62, "tensor": [[-2.04, 0, 0], [0, -2.04, 0], [0, 0, -3.79]]}]}, "ground_state": {"method": "r²SCAN+U", "program": "dft", "energy_above_hull_meV_per_atom": 8, "magnetic_order": "antiferromagnetic"}, "notes_on_the_results": {"notes": ["Where the gap without exact exchange is narrow or closed, as it is here, HSE06's electronic permittivity can be far off.", "The remaining notes are on the crystal's structure and ground state.", "The crystal lies 8 meV per atom above another structure of this formula, a measured one (COD 1539958) in space group Pna2_1.", "In our tests on oxides of tetravalent or pentavalent Cr, so narrow a gap in r²SCAN with a U was typically a quarter of HSE06's. So it may be several times too narrow, though the only one that we could set against measurement was too wide."]}, "run_times": {"this_property": ["HSE06 single point (14 atoms, 48 k-points, spin-polarised): 2.7 min on 16 vCPUs (AMD EPYC).", "HSE06 DFPT permittivity and Born charges with their ground state (14 atoms, 48 k-points, spin-polarised): 13 min on 32 vCPUs (AMD EPYC).", "Together these used 7.8 vCPU-hours."]}}